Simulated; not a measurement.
{"formula": "Cd(SO2)2(AsF6)2", "space_group": "Fdd2", "property": "orbital make-up of the electronic states", "method": {"name": "r²SCAN, with Löwdin's projections of the states", "program": "our DFT code", "known_error": "In our tests on 61 crystals, our DFT code and VASP agreed within 0.05 eV on a centre and 1 point on a share nine times in ten, but another choice of orbitals often changes a share by 10 to 60% of itself, and typically moves a centre by 0.1 eV, or by 0.3 for an early metal's d and 0.7 for a metal's p."}, "notes": ["Our DFT code projects the states on free atoms' orbitals, made orthogonal by Löwdin's method, and our own script averages over energy, so counts and shares are approximate.", "A shell's centre is the mean energy of the middle 80% of its filled states, over all its element's atoms, and its marks are the means around their 10% and 90% points. Its count includes its share of the bonds, so a formally empty shell has one too.", "What a shell has below the lowest energy that is counted, as in the 2s bands of N, O and F, is left out, so its count can be short.", "In our tests against measurement (in arXiv:1505.05245 and arXiv:2007.11150), r²SCAN put the d states of Zn and Cd 1.6 to 3.2 eV too high.", "Energies are from the valence-band top, and states are counted down to −12 eV, or −17 for Cd 4d and As 4s. A shell may have gaps between its marks, so its centre is a mean and needn't be a level. Weight in a distant band can pull a mark far out, and the centre too.", "The shares of the highest filled and the lowest empty state are means over any states that are degenerate with them. Those within 0.3 eV can differ, since a flatter band nearby can outweigh that state.", "The rest of the states lies in shells that aren't named, such as most elements' outer s, or in no orbital, as between the atoms. Most metals' empty p shells aren't projected on, so their neighbours' counts and shares take in part of that weight.", "The remaining notes are on the crystal's structure and ground state.", "The gap of a halide in r²SCAN is typically 25 to 35% too narrow, by our tests."], "caution": "The crystal's structure or ground state is in some doubt; see the notes after the results.", "values": {"filled_shells": {"Cd 4d": {"electrons_per_atom": 10.0, "centre_eV": -5.8, "lower_mark_eV": -6.5, "upper_mark_eV": -4.1}, "As 4s": {"electrons_per_atom": 0.6, "centre_eV": -9.39, "lower_mark_eV": -9.5, "upper_mark_eV": -8.9}, "As 4p": {"electrons_per_atom": 0.9, "centre_eV": -5.46, "lower_mark_eV": -6.3, "upper_mark_eV": -4.0}, "S 3p": {"electrons_per_atom": 2.1, "centre_eV": -4.43, "lower_mark_eV": -6.1, "upper_mark_eV": -1.2}, "O 2p": {"electrons_per_atom": 4.7, "centre_eV": -2.84, "lower_mark_eV": -6.9, "upper_mark_eV": -0.5}, "F 2p": {"electrons_per_atom": 5.6, "centre_eV": -2.66, "lower_mark_eV": -5.8, "upper_mark_eV": -1.2}}, "shares_within_0.3_eV_of_the_valence_band_top_percent": {"O 2p": 56, "S 3p": 11, "F 2p": 10, "Cd 4d": 1, "the rest": 22}, "shares_within_0.3_eV_of_the_conduction_band_bottom_percent": {"S 3p": 53, "O 2p": 41, "F 2p": 2, "the rest": 3}, "shares_of_the_highest_filled_state_percent": {"O 2p": 54, "S 3p": 12, "F 2p": 10, "Cd 4d": 2, "the rest": 21}, "shares_of_the_lowest_empty_state_percent": {"S 3p": 53, "O 2p": 40, "F 2p": 2, "the rest": 4}}, "structure": {"cell": {"a": 15.277, "b": 17.871, "c": 8.398}, "sites": [["Cd", "8a", 0, 0, 0.0424], ["As", "16b", 0.0793, 0.196, 0.9314], ["S", "16b", 0.0752, 0.1221, 0.4273], ["O", "16b", 0.0586, 0.0755, 0.2911], ["O", "16b", 0.1124, 0.4325, 0.656], ["F", "16b", 0.0031, 0.1985, 0.0827], ["F", "16b", -0.0011, 0.1847, 0.7917], ["F", "16b", 0.0908, 0.4414, 0.0372], ["F", "16b", 0.0867, 0.4547, 0.3251], ["F", "16b", 0.084, 0.097, 0.955], ["F", "16b", 0.0749, 0.293, 0.9123]], "relaxed_in": "r²SCAN", "starting_structure": "a calculated one from the Materials Project"}, "ground_state": {"method": "r²SCAN", "program": "our DFT code", "energy_above_hull_meV_per_atom": 26, "magnetic_order": "none"}, "notes_on_the_results": {"notes": ["The remaining notes are on the crystal's structure and ground state.", "The crystal's relaxation moved far from the starting structure."]}, "run_times": {"this_property": ["Our DFT code, r²SCAN single point with density of states (42 atoms, 4×4×4 k-mesh, 8×8×8 k-mesh for the density of states): 3.5 min on 16 vCPUs (AMD EPYC)."]}}